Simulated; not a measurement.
{"formula": "Sr2Ni9Ge", "space_group": "Cmmm", "property": "Bader charges", "method": {"name": "r²SCAN, with Bader's analysis of the density", "program": "our DFT code", "known_error": "In our tests on over 100 crystals, our DFT code's and VASP's mean charges of an element differed by 0.01 e in the median, and by about 0.3 e at most, in perchlorates, where our DFT code's match a calculation with all the electrons."}, "notes": ["A Bader charge is not an oxidation state: in a salt it's usually smaller, and in an alloy it also counts how the atoms share the space.", "Our own script averages the atoms' charges, and gives any maximum of the density on a bond between two like atoms of a non-metal or metalloid to those atoms.", "Electrons between the atoms, as in an electride, count as an atom's unless the density has a maximum there.", "The remaining notes are on the crystal's structure and ground state.", "r²SCAN can give a metal moments that are too large, or that the real one lacks, and can choose the wrong order."], "caution": "The crystal's structure or ground state is in some doubt; see the notes after the results.", "structure": {"cell": {"a": 5.097, "b": 8.631, "c": 7.829}, "sites": [["Sr", "4k", 0, 0, 0.2408], ["Ni", "2b", 0.5, 0, 0], ["Ni", "4e", 0.25, 0.25, 0], ["Ni", "4f", 0.25, 0.25, 0.5], ["Ni", "8n", 0, 0.3348, 0.2484], ["Ge", "2c", 0.5, 0, 0.5]], "relaxed_in": "r²SCAN", "starting_structure": "a calculated one, made by putting other elements into a structure from the Materials Project or the Crystallography Open Database and relaxing it with the learned potential PET-OMat"}, "values": {"mean_charges_e": {"Sr": 1.3, "Ni": -0.26, "Ge": -0.23}, "mean_basin_volumes_Å3": {"Sr": 16.0, "Ni": 13.7, "Ge": 16.7}}, "ground_state": {"method": "r²SCAN", "program": "our DFT code", "energy_above_hull_meV_per_atom": 78, "magnetic_order": "ferromagnetic", "kind_of_order_is_decided_in_this_method": false}, "notes_on_the_results": {"notes": ["The remaining notes are on the crystal's structure and ground state.", "The magnetic order is undecided, since the lowest states are too close to rank with confidence."]}, "run_times": {"this_property": ["Our DFT code, r²SCAN single point with Bader charges (12 atoms, 600 k-points, spin-polarised): 71 s on 16 vCPUs (AMD EPYC)."]}}